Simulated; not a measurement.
{"formula": "ZrS2", "space_group": "P-3m1", "property": "relaxed structure and ground state", "method": {"name": "vdW-DF2", "program": "VASP 6.6.1", "in_general": "The crystal is relaxed with density functional theory in VASP, a plane-wave PAW code, using vdW-DF2, a nonlocal van der Waals functional, with spin. DFT starts from a learned potential's guess (PET-MAD or PET-OMat) where that lies near the starting structure, and from the starting structure too where the guess goes far. A few collinear magnetic orders are tried wherever a moment survives, and the relaxation keeps the starting symmetry unless such an order lowers it. All this is at 0 K, for perfectly ordered crystals, without zero-point energy, spin–orbit coupling or a Hubbard U. VASP gives the energies, forces and stresses, and our own optimiser moves the atoms and the cell, with the stress corrected for the finite cutoff."}, "values": {"volume_Å3_per_atom": 24.93, "density_g_per_cm3": 3.45, "formation_energy_eV_per_atom": -1.715, "band_gap_eV": 1.08, "least_direct_gap_eV": 1.51, "magnetic_order": "none"}, "structure": {"cell": {"a": 3.778, "c": 6.051}, "sites": [["Zr", "1a", 0, 0, 0], ["S", "2d", "1/3", "2/3", 0.2399]], "relaxed_in": "vdW-DF2", "starting_structure": "a calculated one from the Materials Project", "before_relaxation": {"space_group": "P-3m1", "cell": {"a": 3.691, "c": 6.041}, "sites": [["Zr", "1a", 0, 0, 0], ["S", "2d", "1/3", "2/3", 0.2379]]}}, "notes_on_the_results": {"notes": ["Relaxed ZrS₂: space group P-3m1, 3 atoms in the primitive cell, 24.93 Å³ per atom, 3.45 g/cm³", "Neighbours: Zr has 6 S at 2.62 Å [ZrS₆ octahedron]. S has 3 Zr at 2.62 Å. The shortest Zr–Zr distance is 3.78 Å.", "The strongest bonds, judged by their lengths, form layers, and the shortest contact between those is S–S at 3.83 Å.", "Formation energy: −1.715 eV per atom, from hcp Zr (space group P6_3/mmc) and orthorhombic S₈ (space group Fddd).", "Magnetism: no moments survive from a start with parallel spins.", "Band gap (vdW-DF2): 1.08 eV, indirect, from a point near k = (0.09, 0, 0) to L. The least direct gap is 1.51 eV, at Γ. Here k is in the reciprocal axes of the conventional cell."]}, "run_times": {"this_calculation": ["VASP, vdW-DF2 single point (3 atoms, 75 k-points, spin-polarised, light settings): 57 s on 16 vCPUs (AMD EPYC).", "The learned potential PET-OMat, finite-difference Hessian to precondition DFT's relaxation, 2 runs (3 atoms): 7 to 9 s each on 4 vCPUs (AMD EPYC).", "VASP, vdW-DF2 relaxation, 2 runs (3 atoms): 40 s (75 k-points, 4 steps) and 66 s (288 k-points, 3 steps) on 16 vCPUs (AMD EPYC).", "VASP, vdW-DF2 single point with band energies (3 atoms, 144 k-points, bands at 166 k-points): 47 s on 16 vCPUs (AMD EPYC).", "Together these used 57 vCPU-minutes."]}}